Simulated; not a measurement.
{"material": "La₀.₅Bi₀.₅InO₃/PbHfO₃ on PbHfO₃(001)", "family": "junctions of perovskite oxides", "design": {"substrate": "PbHfO3", "face": "001", "first": "La0.5Bi0.5InO3", "second": "PbHfO3"}, "junction": "La₀.₅Bi₀.₅InO₃/PbHfO₃ on PbHfO₃(001)", "structure": "perovskite", "substrate": "PbHfO₃", "face": "(001)", "method": {"program": "dft", "version": "0.2.0 for most permittivities and relaxations of superlattices", "settings": "PAW at 520 eV. Each layer is relaxed in r²SCAN as a strained bulk crystal. Its band edges are those of a dielectric-dependent hybrid, which is PBE0 with its share of exact exchange set once to the inverse of the layer's electronic permittivity in r²SCAN. r²SCAN adds the shifts from a finer k-mesh and from spin–orbit coupling. The potentials at the atoms of an r²SCAN superlattice line up the two layers, whose middles are held while the interfaces relax, and the barriers are the mean of its two interfaces'."}, "check_against_measurements": {"summary": "The barrier for holes was compared with five measured junctions (Schafranek et al., 2011; Treske et al., 2015; Baniecki et al., 2017; Kim et al., 2019; Hoffmann et al., 2026), which are too few for a verdict. Two of the five are photoemission values that their authors think 0.3 and 0.4 eV too small, and two more junctions were left out since laboratories disagree. Its mean error was 0.58 eV in a value, more than the measured values' mean size of 0.34 eV, and 0.43 eV in a change between two junctions, which beats predicting no change (0.73 eV) only through one of the five. Two barriers calculated as 1.1 eV were measured as 0.16 and 0.30 eV, and one calculated as −0.54 eV as 0.15 eV. HSE06, which hadn't been chosen beforehand, did better on the same five, with 0.37 eV in a value and 0.16 eV in a change. The barrier for electrons did worse than predicting no change, with a mean error of 1.2 eV on six junctions, whose values were derived from valence offsets and gaps, or from tunnelling fits that their authors call underestimates (Kim et al., 2017 and 2019; Cho et al., 2021). Alloys and the gaps are unchecked.", "properties": {"barrier for holes": {"bar": "missed, with too few cases, an error in a change of 0.43 eV, against a bar of 0.35 and 0.73 for predicting no change, and an error in a value of 0.58 eV, against a bar of 0.17", "least_change_taken_as_resolved": "0.75 eV"}}, "failed": {"barrier for electrons": "an error in a change of 0.83 eV, against a bar of 0.13 and 0.27 for predicting no change"}}, "warnings": "An alloy is one small ordered cell, the interfaces are undoped, and the atoms don't vibrate. Whether a layer could be grown, or would relax its strain, separate or take another structure, is untested. Each bulk layer keeps a centre of inversion, so a ferroelectric is calculated unpolarised. The superlattice's free planes can polarise. In five junctions with a titanate, barring their moves in the plane changed the r²SCAN line-up by up to 0.05 eV. Relaxed in the DFT code's r²SCAN, eleven alloys' lattice constants lay from 0.1% below to 0.8% above the interpolated ones, so an alloy's strains can be out by that much. Two B cations in equal amounts are in rock-salt order, whose gap may be far from a random alloy's. The layers share an AO plane at one interface and a BO₂ plane at the other, and the barriers are the mean of the two. Those planes leave no charge even where the cations' valences differ, so any electron gas is left out.", "definitions": "The barrier for electrons is the second layer's conduction edge less the first's, and that for holes is the first's valence edge less the second's. Of the four methods, the last is the result, and the only one that the check against measurements speaks of. The substrate only sets the lattice in the plane. Strain is positive under tension, against a lattice that in an alloy is interpolated linearly between calculated ones.", "barriers_from_the_first_layer_into_the_second_eV": {"r²SCAN": {"electrons": -0.476, "holes": 0.027}, "HSE06": {"electrons": -0.532, "holes": -0.066}, "dielectric-dependent hybrid": {"electrons": -0.57, "holes": -0.158}, "that hybrid with spin–orbit coupling": {"electrons": -0.351, "holes": -0.153}}, "calculated_alignment": "straddling (type I)", "layers": [{"material": "La₀.₅Bi₀.₅InO₃", "is_an_ordered_model_of_an_alloy": true, "strains_along_the_cell_vectors_in_the_plane_percent": [-0.02, -0.02], "principal_strains_in_the_plane_percent": [-0.02, -0.02], "strain_along_the_growth_percent": 0.23, "mean_bonds_A": {"In–O": 2.177}, "mean_B_O_B_angles_degrees": {"in the plane": 142.3, "across the plane": 140.9}, "electronic_permittivity_r2scan": 5.13, "share_of_exact_exchange": 0.195, "orbitals_of_the_edges_r2scan": {"valence": {"O 2s": 0.005, "O 2p": 0.831, "In 5p": 0.005, "La 5d": 0.011, "Bi 6s": 0.131}, "conduction": {"O 2s": 0.149, "O 2p": 0.158, "In 5s": 0.343, "In 5p": 0.016, "La 6s": 0.065, "La 5d": 0.041, "La 4f": 0.01, "Bi 6s": 0.038, "Bi 6p": 0.175}}, "gap_eV": {"r²SCAN": 3.572, "HSE06": 4.293, "dielectric-dependent hybrid": 4.571, "that hybrid with spin–orbit coupling": 3.988}, "structure_before_relaxing_A": {"symbols": ["O", "O", "O", "O", "O", "O", "O", "O", "O", "O", "O", "O", "In", "In", "In", "In", "La", "Bi", "La", "Bi"], "cell": [[5.814, 0.0, 0.0], [0.0, 5.814, 0.0], [0.0, 0.0, 8.224849]], "positions": [[1.30815, 1.59885, -0.205613], [4.21515, 1.30815, 0.205613], [1.59885, 4.50585, -0.205613], [4.50585, 4.21515, 0.205613], [0.290712, 0.0, 2.056212], [2.616288, 2.907, 2.056212], [1.30815, 1.59885, 4.318037], [4.21515, 1.30815, 3.906812], [1.59885, 4.50585, 4.318037], [4.50585, 4.21515, 3.906812], [-0.290712, 0.0, 6.168637], [3.197712, 2.907, 6.168637], [0.0, 0.0, 0.0], [2.907, 2.907, 0.0], [0.0, 0.0, 4.112424], [2.907, 2.907, 4.112424], [2.907, 0.0, 2.056212], [0.0, 2.907, 2.056212], [2.907, 0.0, 6.168637], [0.0, 2.907, 6.168637]]}, "structure_after_relaxing_A": {"symbols": ["O", "O", "O", "O", "O", "O", "O", "O", "O", "O", "O", "O", "In", "In", "In", "In", "La", "Bi", "La", "Bi"], "cell": [[5.814, 0.0, 0.0], [0.0, 5.814, 0.0], [0.0, 0.0, 8.242736]], "positions": [[1.110756, 1.788916, 7.684744], [3.969389, 1.095184, 0.403793], [1.844611, 4.718816, 7.838944], [4.703244, 4.025084, 0.557993], [0.629641, 0.248403, 2.060684], [2.155817, 3.137857, 2.060684], [1.110756, 1.788916, 4.679361], [3.969389, 1.095184, 3.717576], [1.844611, 4.718816, 4.525161], [4.703244, 4.025084, 3.563376], [5.184359, -0.248403, 6.182052], [3.658183, 2.676143, 6.182052], [0.0, -0.0, -0.0], [2.907, 2.907, -0.0], [0.0, -0.0, 4.121368], [2.907, 2.907, 4.121368], [2.944753, -0.261013, 2.060684], [-0.072341, 2.701312, 2.060684], [2.869247, 0.261013, 6.182052], [0.072341, 3.112688, 6.182052]]}}, {"material": "PbHfO₃", "is_an_ordered_model_of_an_alloy": false, "strains_along_the_cell_vectors_in_the_plane_percent": [0.0, 0.0], "principal_strains_in_the_plane_percent": [0.0, 0.0], "strain_along_the_growth_percent": -0.1, "mean_bonds_A": {"Hf–O": 2.089}, "mean_B_O_B_angles_degrees": {"in the plane": 159.4, "across the plane": 159.1}, "electronic_permittivity_r2scan": 5.77, "share_of_exact_exchange": 0.173, "orbitals_of_the_edges_r2scan": {"valence": {"O 2p": 0.765, "Pb 6s": 0.226}, "conduction": {"O 2s": 0.151, "O 2p": 0.065, "Hf 5s": 0.009, "Hf 6s": 0.007, "Hf 5d": 0.074, "Pb 6p": 0.692}}, "gap_eV": {"r²SCAN": 3.124, "HSE06": 3.696, "dielectric-dependent hybrid": 3.843, "that hybrid with spin–orbit coupling": 3.484}, "structure_before_relaxing_A": {"symbols": ["O", "O", "O", "O", "O", "O", "O", "O", "O", "O", "O", "O", "Hf", "Hf", "Hf", "Hf", "Pb", "Pb", "Pb", "Pb"], "cell": [[5.814, 0.0, 0.0], [0.0, 5.814, 0.0], [0.0, 0.0, 8.222]], "positions": [[1.30815, 1.59885, -0.205556], [4.21515, 1.30815, 0.205556], [1.59885, 4.50585, -0.205556], [4.50585, 4.21515, 0.205556], [0.290692, 0.0, 2.0555], [2.616308, 2.907, 2.0555], [1.30815, 1.59885, 4.316556], [4.21515, 1.30815, 3.905444], [1.59885, 4.50585, 4.316556], [4.50585, 4.21515, 3.905444], [-0.290692, 0.0, 6.1665], [3.197692, 2.907, 6.1665], [0.0, 0.0, 0.0], [2.907, 2.907, 0.0], [0.0, 0.0, 4.111], [2.907, 2.907, 4.111], [2.907, 0.0, 2.0555], [0.0, 2.907, 2.0555], [2.907, 0.0, 6.1665], [0.0, 2.907, 6.1665]]}, "structure_after_relaxing_A": {"symbols": ["O", "O", "O", "O", "O", "O", "O", "O", "O", "O", "O", "O", "Hf", "Hf", "Hf", "Hf", "Pb", "Pb", "Pb", "Pb"], "cell": [[5.814, 0.0, 0.0], [0.0, 5.814, 0.0], [0.0, 0.0, 8.213996]], "positions": [[1.283316, 1.622323, 7.927614], [4.190316, 1.284677, 0.286381], [1.623684, 4.529323, 7.927614], [4.530684, 4.191677, 0.286381], [0.377226, 0.03562, 2.053499], [2.529774, 2.94262, 2.053499], [1.283316, 1.622323, 4.393379], [4.190316, 1.284677, 3.820616], [1.623684, 4.529323, 4.393379], [4.530684, 4.191677, 3.820616], [5.436774, -0.03562, 6.160497], [3.284226, 2.87138, 6.160497], [0.0, -0.0, 0.0], [2.907, 2.907, 0.0], [0.0, -0.0, 4.106998], [2.907, 2.907, 4.106998], [2.946276, -0.061024, 2.053499], [-0.039276, 2.845976, 2.053499], [2.867724, 0.061024, 6.160497], [0.039276, 2.968024, 6.160497]]}}], "superlattice": {"thicknesses_A": {"La₀.₅Bi₀.₅InO₃": 22.7, "PbHfO₃": 26.7}, "atoms_held": [1, 3, 6, 8, 11, 14, 17, 20, 23, 26, 29, 31, 34, 36, 39, 42, 45, 48, 51, 53, 56, 59, 63, 66, 70, 73, 76, 79, 82, 85, 89, 92, 95, 98, 102, 105, 108, 111, 115, 118], "structure_before_relaxing_A": {"symbols": ["O", "O", "O", "O", "O", "O", "O", "O", "O", "O", "O", "O", "O", "O", "O", "O", "O", "O", "O", "O", "O", "O", "O", "O", "O", "O", "O", "O", "O", "O", "O", "O", "O", "In", "In", "In", "In", "In", "In", "In", "In", "In", "In", "In", "La", "La", "La", "Bi", "Bi", "Bi", "La", "La", "Bi", "Bi", "Bi", "O", "O", "O", "O", "O", "O", "O", "O", "O", "O", "O", "O", "O", "O", "O", "O", "O", "O", "O", "O", "O", "O", "O", "O", "O", "O", "O", "O", "O", "O", "O", "O", "O", "O", "O", "O", "O", "O", "O", "Hf", "Hf", "Hf", "Hf", "Hf", "Hf", "Hf", "Hf", "Hf", "Hf", "Hf", "Hf", "Hf", "Pb", "Pb", "Pb", "Pb", "Pb", "Pb", "Pb", "Pb", "Pb", "Pb", "Pb", "Pb", "Pb"], "cell": [[5.814, 0.0, 0.0], [0.0, 5.814, 0.0], [0.0, 0.0, 49.363011]], "positions": [[1.110756, 1.788916, 48.805019], [1.110756, 1.788916, 7.684744], [1.110756, 1.788916, 15.92748], [3.969389, 1.095184, 8.646529], [3.969389, 1.095184, 16.889265], [1.844611, 4.718816, 48.959219], [1.844611, 4.718816, 7.838944], [1.844611, 4.718816, 16.08168], [4.703244, 4.025084, 8.800729], [4.703244, 4.025084, 17.043465], [0.629641, 0.248403, 2.060684], [0.629641, 0.248403, 10.30342], [0.629641, 0.248403, 18.546156], [2.155817, 3.137857, 2.060684], [2.155817, 3.137857, 10.30342], [2.155817, 3.137857, 18.546156], [1.110756, 1.788916, 4.679361], [1.110756, 1.788916, 12.922097], [1.110756, 1.788916, 21.164833], [3.969389, 1.095184, 3.717576], [3.969389, 1.095184, 11.960312], [3.969389, 1.095184, 20.203048], [1.844611, 4.718816, 4.525161], [1.844611, 4.718816, 12.767897], [1.844611, 4.718816, 21.010633], [4.703244, 4.025084, 3.563376], [4.703244, 4.025084, 11.806112], [4.703244, 4.025084, 20.048848], [5.184359, 5.565597, 6.182052], [5.184359, 5.565597, 14.424788], [3.658183, 2.676143, 6.182052], [3.658183, 2.676143, 14.424788], [3.658183, 2.676143, 22.667524], [0.0, 0.0, -0.0], [0.0, 0.0, 8.242736], [0.0, 0.0, 16.485472], [2.907, 2.907, 8.242736], [2.907, 2.907, 16.485472], [0.0, 0.0, 4.121368], [0.0, 0.0, 12.364104], [0.0, 0.0, 20.60684], [2.907, 2.907, 4.121368], [2.907, 2.907, 12.364104], [2.907, 2.907, 20.60684], [2.944753, 5.552987, 2.060684], [2.944753, 5.552987, 10.30342], [2.944753, 5.552987, 18.546156], [5.741659, 2.701312, 2.060684], [5.741659, 2.701312, 10.30342], [5.741659, 2.701312, 18.546156], [2.869247, 0.261013, 6.182052], [2.869247, 0.261013, 14.424788], [0.072341, 3.112688, 6.182052], [0.072341, 3.112688, 14.424788], [0.072341, 3.112688, 22.667524], [1.283316, 1.622323, 24.434641], [1.283316, 1.622323, 32.648637], [1.283316, 1.622323, 40.862633], [4.190316, 1.284677, 25.007404], [4.190316, 1.284677, 33.2214], [4.190316, 1.284677, 41.435396], [4.190316, 1.284677, 0.286381], [1.623684, 4.529323, 24.434641], [1.623684, 4.529323, 32.648637], [1.623684, 4.529323, 40.862633], [4.530684, 4.191677, 25.007404], [4.530684, 4.191677, 33.2214], [4.530684, 4.191677, 41.435396], [4.530684, 4.191677, 0.286381], [0.377226, 0.03562, 26.774522], [0.377226, 0.03562, 34.988518], [0.377226, 0.03562, 43.202514], [2.529774, 2.94262, 26.774522], [2.529774, 2.94262, 34.988518], [2.529774, 2.94262, 43.202514], [1.283316, 1.622323, 29.114402], [1.283316, 1.622323, 37.328398], [1.283316, 1.622323, 45.542394], [4.190316, 1.284677, 28.541639], [4.190316, 1.284677, 36.755635], [4.190316, 1.284677, 44.969631], [1.623684, 4.529323, 29.114402], [1.623684, 4.529323, 37.328398], [1.623684, 4.529323, 45.542394], [4.530684, 4.191677, 28.541639], [4.530684, 4.191677, 36.755635], [4.530684, 4.191677, 44.969631], [5.436774, 5.77838, 22.667524], [5.436774, 5.77838, 30.88152], [5.436774, 5.77838, 39.095516], [5.436774, 5.77838, 47.309512], [3.284226, 2.87138, 30.88152], [3.284226, 2.87138, 39.095516], [3.284226, 2.87138, 47.309512], [0.0, 0.0, 24.721023], [0.0, 0.0, 32.935019], [0.0, 0.0, 41.149015], [2.907, 2.907, 24.721023], [2.907, 2.907, 32.935019], [2.907, 2.907, 41.149015], [2.907, 2.907, 0.0], [0.0, 0.0, 28.828021], [0.0, 0.0, 37.042017], [0.0, 0.0, 45.256013], [2.907, 2.907, 28.828021], [2.907, 2.907, 37.042017], [2.907, 2.907, 45.256013], [2.946276, 5.752976, 26.774522], [2.946276, 5.752976, 34.988518], [2.946276, 5.752976, 43.202514], [5.774724, 2.845976, 26.774522], [5.774724, 2.845976, 34.988518], [5.774724, 2.845976, 43.202514], [2.867724, 0.061024, 22.667524], [2.867724, 0.061024, 30.88152], [2.867724, 0.061024, 39.095516], [2.867724, 0.061024, 47.309512], [0.039276, 2.968024, 30.88152], [0.039276, 2.968024, 39.095516], [0.039276, 2.968024, 47.309512]]}, "structure_after_relaxing_A": {"symbols": ["O", "O", "O", "O", "O", "O", "O", "O", "O", "O", "O", "O", "O", "O", "O", "O", "O", "O", "O", "O", "O", "O", "O", "O", "O", "O", "O", "O", "O", "O", "O", "O", "O", "In", "In", "In", "In", "In", "In", "In", "In", "In", "In", "In", "La", "La", "La", "Bi", "Bi", "Bi", "La", "La", "Bi", "Bi", "Bi", "O", "O", "O", "O", "O", "O", "O", "O", "O", "O", "O", "O", "O", "O", "O", "O", "O", "O", "O", "O", "O", "O", "O", "O", "O", "O", "O", "O", "O", "O", "O", "O", "O", "O", "O", "O", "O", "O", "O", "Hf", "Hf", "Hf", "Hf", "Hf", "Hf", "Hf", "Hf", "Hf", "Hf", "Hf", "Hf", "Hf", "Pb", "Pb", "Pb", "Pb", "Pb", "Pb", "Pb", "Pb", "Pb", "Pb", "Pb", "Pb", "Pb"], "cell": [[5.814, 0.0, 0.0], [0.0, 5.814, 0.0], [0.0, 0.0, 49.363011]], "positions": [[1.132089, 1.835481, 49.176207], [1.110756, 1.788916, 7.684744], [1.087148, 1.806882, 15.945321], [3.969389, 1.095184, 8.646529], [3.920863, 1.085175, 16.839852], [1.863044, 4.71019, 49.188897], [1.844611, 4.718816, 7.838944], [1.810872, 4.722323, 16.085118], [4.703244, 4.025084, 8.800729], [4.608056, 4.112426, 17.154347], [0.596242, 0.29847, 2.104947], [0.629641, 0.248403, 10.30342], [0.598519, 0.327301, 18.517961], [2.254385, 3.095644, 2.048869], [2.155817, 3.137857, 10.30342], [2.193822, 3.140542, 18.557222], [1.135407, 1.78476, 4.681077], [1.110756, 1.788916, 12.922097], [0.938184, 1.941709, 20.853862], [4.013266, 1.117676, 3.718605], [3.969389, 1.095184, 11.960312], [4.004448, 1.139224, 20.111644], [1.879831, 4.741239, 4.489824], [1.844611, 4.718816, 12.767897], [1.761218, 4.693346, 20.974746], [4.693685, 4.03564, 3.56588], [4.703244, 4.025084, 11.806112], [4.78214, 3.968323, 20.388544], [5.187805, 5.569958, 6.194613], [5.184359, 5.565597, 14.424788], [3.668062, 2.668478, 6.19292], [3.658183, 2.676143, 14.424788], [3.494728, 2.959877, 22.695067], [0.012307, -0.059126, 0.029596], [0.0, 0.0, 8.242736], [-0.036525, -0.004574, 16.471011], [2.907, 2.907, 8.242736], [2.920221, 2.925355, 16.486667], [0.001938, -0.026945, 4.146825], [0.0, 0.0, 12.364104], [-0.00348, 0.062991, 20.590955], [2.936321, 2.912983, 4.126172], [2.907, 2.907, 12.364104], [2.857944, 2.85904, 20.627294], [2.961469, 5.557197, 2.108853], [2.944753, 5.552987, 10.30342], [2.933572, 5.561936, 18.494757], [5.771905, 2.605946, 2.000235], [5.741659, 2.701312, 10.30342], [5.827691, 2.629399, 18.661968], [2.872739, 0.261646, 6.185535], [2.869247, 0.261013, 14.424788], [0.075686, 3.09381, 6.172037], [0.072341, 3.112688, 14.424788], [-0.119723, 3.307992, 22.44165], [1.342096, 1.6002, 24.40991], [1.283316, 1.622323, 32.648637], [1.285428, 1.633109, 40.864203], [4.255469, 1.330587, 25.055319], [4.190316, 1.284677, 33.2214], [4.23947, 1.350251, 41.437971], [4.093552, 1.29076, 0.501691], [1.651505, 4.530929, 24.409371], [1.623684, 4.529323, 32.648637], [1.617084, 4.541922, 40.863198], [4.529422, 4.232425, 25.058826], [4.530684, 4.191677, 33.2214], [4.474935, 4.256389, 41.432485], [4.549902, 4.102432, 0.527751], [0.406653, -0.088943, 26.782111], [0.377226, 0.03562, 34.988518], [0.369091, 0.123286, 43.197636], [2.57234, 2.99179, 26.775387], [2.529774, 2.94262, 34.988518], [2.529884, 3.029724, 43.197014], [1.342784, 1.5779, 29.132241], [1.283316, 1.622323, 37.328398], [1.310057, 1.612634, 45.488466], [4.237418, 1.316945, 28.550767], [4.190316, 1.284677, 36.755635], [4.299975, 1.423034, 44.946777], [1.602755, 4.494378, 29.145766], [1.623684, 4.529323, 37.328398], [1.591865, 4.524625, 45.49717], [4.509063, 4.228877, 28.530844], [4.530684, 4.191677, 36.755635], [4.404273, 4.323052, 44.969829], [5.395097, 5.555493, 22.705823], [5.44815, 5.728427, 30.882977], [5.436774, 5.77838, 39.095516], [5.469312, 6.01581, 47.294419], [3.302919, 2.918709, 30.886705], [3.284226, 2.87138, 39.095516], [3.197065, 3.019143, 47.334854], [0.029332, 0.065992, 24.760716], [0.0, 0.0, 32.935019], [-0.007996, -0.011346, 41.14378], [2.902048, 2.897664, 24.741345], [2.907, 2.907, 32.935019], [2.906531, 2.899068, 41.142724], [2.874091, 2.880146, 0.009947], [0.016067, 0.028976, 28.836473], [0.0, 0.0, 37.042017], [-0.011123, -0.047762, 45.246113], [2.909901, 2.897121, 28.836023], [2.907, 2.907, 37.042017], [2.898935, 2.872146, 45.236155], [2.990676, 5.71999, 26.777167], [2.946276, 5.752976, 34.988518], [2.931384, 5.611714, 43.198885], [5.732146, 3.008842, 26.76334], [5.774724, 2.845976, 34.988518], [5.765249, 2.687503, 43.198781], [2.840676, 0.010392, 22.698186], [2.85857, 0.020987, 30.877513], [2.867724, 0.061024, 39.095516], [2.859156, -0.188548, 47.276858], [0.036023, 3.018175, 30.883931], [0.039276, 2.968024, 39.095516], [0.012115, 2.637423, 47.270125]]}}, "run_times": ["r²SCAN relaxation of a strained layer in the DFT code, 4 runs (20 atoms): 68 to 190 s each on 16 vCPUs (AMD EPYC, Intel Xeon).", "r²SCAN bands and permittivity of a strained layer in the DFT code, 2 runs (20 atoms): 95 to 128 s each on 16 vCPUs (AMD EPYC, Intel Xeon).", "r²SCAN, HSE06, dielectric-dependent hybrid and spin–orbit levels of a strained layer in the DFT code, 2 runs (20 atoms): 195 to 321 s each on 16 vCPUs (AMD EPYC, Intel Xeon).", "r²SCAN relaxation of the superlattice (120 atoms): 541 s on 16 vCPUs (AMD EPYC)."]}